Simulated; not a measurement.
{"formula": "LaCuOS", "space_group": "P4/nmm", "property": "an insulator's quasiparticle gap, as photoemission measures it", "method": {"name": "G₀W₀, starting from the crystal as relaxed in r²SCAN", "program": "dft", "settings": {"start": "r²SCAN"}, "as_run": ["G₀W₀ from r²SCAN, by the DFT code, on the structure that r²SCAN relaxed in the DFT code, with the screening's full dependence on frequency and without spin–orbit coupling or phonons. G₀W₀'s gap includes the effect of the self-energy's off-diagonal terms."], "by_quantity": ["band gap, least direct gap: G₀W₀ from r²SCAN"], "in_general": "One step of many-body perturbation theory corrects a starting functional's band edges for screened exchange and correlation. Excitons, phonons and spin–orbit coupling, which usually lower absorption edges, are left out. Started from r²SCAN it averaged 0.1 eV above 24 simple solids' measured gaps, and started from HSE06 0.3, scattering by 0.2. Those tests extrapolated the basis, where this calculation takes the DFT code's correction for it, and their errors needn't hold where compact d or f levels form a band edge. None of these tests had the self-energy's off-diagonal terms. The DFT code calculates the quasiparticle levels. Our own scripts extrapolate them in k-points, apply the DFT code's correction for the incomplete basis and the effect of its off-diagonal terms, interpolate the corrections onto the crystal's denser bands, and for heavy atoms may estimate spin–orbit coupling from its effect in r²SCAN."}, "caution": "Some of these results are doubtful; see the notes after them.", "structure": {"origin_choice": 2, "cell": {"a": 3.98, "c": 8.536}, "sites": [["La", "2c", 0.25, 0.25, 0.3515], ["Cu", "2a", 0.75, 0.25, 0], ["O", "2b", 0.75, 0.25, 0.5], ["S", "2c", 0.25, 0.25, 0.8419]], "relaxed_in": "r²SCAN", "starting_structure": "a measured one from the Crystallography Open Database"}, "values": {"band_gap_by_G₀W₀_from_r²SCAN_in_eV": 3.09, "least_direct_gap_by_G₀W₀_from_r²SCAN_in_eV": 3.09, "excess_of_the_least_direct_gap_over_the_band_gap_by_G₀W₀_from_r²SCAN_in_eV": 0}, "notes_on_the_results": {"notes": ["G₀W₀ from r²SCAN, by the DFT code, on the structure that r²SCAN relaxed in the DFT code, with the screening's full dependence on frequency and without spin–orbit coupling or phonons. G₀W₀'s gap includes the effect of the self-energy's off-diagonal terms.", "Band gap by G₀W₀: 3.09 eV, direct, at Γ.", "The off-diagonal terms bring another state to the conduction bottom.", "Convergence: 72 k-points, with the screening and the empty bands cut off at 100 eV, give an unconverged 2.71 eV between the two states that form the edges once the basis is corrected, but before the bands mix. Extrapolating the mesh, from 16 and 72 points, changes that by 0.00 eV. The DFT code's own correction for the incomplete basis, taken from two further runs on that finer mesh, one without it and one with it and with the program's own choice of bands and screening cutoff, changes it by +0.47 eV. The self-energy's off-diagonal terms, which let the bands mix, are from one more run on that mesh, with more bands, and change the gap by −0.08 eV. The numerical error is about ±0.25 eV, mostly from the basis. That error's share from the basis isn't measured for this crystal, but is taken as 40% of the correction, and at least 0.25 eV. That of the mixing is taken as 1% of the gap.", "r²SCAN can mix the empty f levels of La with the d levels, which the off-diagonal terms can undo. Any remark on the bands' order is for the states before they mix. The compact d and f levels of Cu and La converge very slowly with the basis in GW, so where they form a band edge, the gap rests on the DFT code's correction for that basis, and may be off by a few tenths of an eV. Spin–orbit coupling changes r²SCAN's gap by under 0.02 eV.", "The self-energy's off-diagonal terms, which G₀W₀ usually leaves out, are included here. They change its band gap by −0.08 eV, and that figure may be off by an amount that isn't measured for this crystal."], "on_the_method": {"caveats": ["r²SCAN can mix the empty f levels of La with the d levels, which the off-diagonal terms can undo. Any remark on the bands' order is for the states before they mix. The compact d and f levels of Cu and La converge very slowly with the basis in GW, so where they form a band edge, the gap rests on the DFT code's correction for that basis, and may be off by a few tenths of an eV.", "The self-energy's off-diagonal terms, which G₀W₀ usually leaves out, are included here. They change its band gap by −0.08 eV, and that figure may be off by an amount that isn't measured for this crystal.", "The numerical error is about ±0.25 eV, mostly from the basis. That error's share from the basis isn't measured for this crystal, but is taken as 40% of the correction, and at least 0.25 eV. That of the mixing is taken as 1% of the gap."], "uncertainty_of_the_calculation": {"band gap": "0.25 eV"}}}, "run_times": {"this_calculation": ["G₀W₀@r²SCAN quasiparticle energies with their ground state, 2 runs (8 atoms, 349 bands, 100 eV screening cutoff): 15 s (16 k-points) and 76 s (72 k-points) on 4 vCPUs (Intel Xeon).", "G₀W₀@r²SCAN quasiparticle energies without the basis correction, with their ground state (8 atoms, 72 k-points, 349 bands, 100 eV screening cutoff): 2.2 min on 4 vCPUs (Intel Xeon).", "G₀W₀@r²SCAN quasiparticle energies with the basis correction, with their ground state (8 atoms, 72 k-points, 256 bands, 100 eV screening cutoff): 2.1 min on 4 vCPUs (Intel Xeon).", "G₀W₀@r²SCAN quasiparticle energies with the basis correction and off-diagonal terms, with their ground state (8 atoms, 72 k-points, 316 bands, 100 eV screening cutoff): 4.9 min on 4 vCPUs (Intel Xeon).", "r²SCAN single point with band energies (8 atoms, 64 k-points, bands at 14 k-points): 10 s on 4 vCPUs (Intel Xeon).", "r²SCAN+SOC single point with band energies (8 atoms, 64 k-points, with a search for the band edges over many further k-points): 6 s on 16 vCPUs (AMD EPYC).", "Together these used 45 vCPU-minutes."]}}